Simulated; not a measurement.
{"formula": "Cd4Al6MoO16", "space_group": "I-43m", "property": "spin–orbit splittings at the band edges", "method": {"name": "r²SCAN with spin–orbit coupling", "program": "dft", "known_error": "In our tests on 11 semiconductors with no atom heavier than tellurium, r²SCAN's split-off energies were typically 5% under the measured ones (in Carrier and Wei, arXiv:cond-mat/0403409), while its gaps are usually too narrow, and its spin splittings have had only one test against measurement (Sakano et al., arXiv:1205.3005)."}, "notes": ["The bands, and so the gap, were made self-consistent with spin–orbit coupling, with no atom moved.", "The remaining notes are on the crystal's structure and ground state.", "In a wide-gap oxide of Ti, V, Nb, Ta, Mo or W, the gap in r²SCAN is typically 0 to 15% below the measured edge of absorption, by our tests."], "structure": {"cell": {"a": 9.209}, "sites": [["Cd", "8c", 0.2504, 0.2504, 0.2504], ["Al", "12d", 0.25, 0.5, 0], ["Mo", "2a", 0, 0, 0], ["O", "8c", 0.1105, 0.1105, 0.1105], ["O", "24g", 0.1444, 0.1444, 0.5658]], "relaxed_in": "r²SCAN", "starting_structure": "a calculated one from the Materials Cloud three-dimensional crystals database, as copied in the data set Massive Atomic Diversity"}, "values": {"r²SCAN_gap_without_the_coupling_eV": 3.65, "r²SCAN_gap_with_the_coupling_eV": 3.65, "valence_top_at": "N", "conduction_bottom_at": "Γ", "valence_spin_splitting_meV": 0, "valence_spin_splitting_coefficient_α_eV_Å": "under 0.05", "conduction_spin_splitting_meV": 0, "conduction_spin_splitting_coefficient_α_eV_Å": "under 0.05"}, "ground_state": {"method": "r²SCAN", "program": "dft", "energy_above_hull_meV_per_atom": 39, "magnetic_order": "none"}, "notes_on_the_results": {"notes": ["Without the coupling, neither edge is a threefold level that lies clear of the other bands, so no split-off energy is given.", "Spins at the valence edge: the band's two branches lie within 1 meV of each other. Near N they have no splitting that is linear in k, or one with a coefficient under 0.05 eV Å.", "Spins at the conduction edge: the band's two branches lie within 1 meV of each other. Near Γ they have no splitting that is linear in k, or one with a coefficient under 0.05 eV Å."]}, "run_times": {"this_property": ["r²SCAN+SOC single point with band energies (27 atoms, 3×3×3 k-mesh, with a search for the band edges over many further k-points): 54 s on 16 vCPUs (AMD EPYC)."]}}